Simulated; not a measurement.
{"formula": "KTiTaO5", "space_group": "Pnma", "property": "relaxed structure and formation energy", "method": {"name": "r²SCAN", "program": "dft", "known_error": "On oxides and halides in our tests, it missed measured formation enthalpies by 0.07 eV per atom and volumes by 1% on average. Its competing phases and elements may have used any of our builds. Put on one zero, their energies agreed within 0.13 meV per atom in nine of ten, but about one magnetic run in fifty ended in another state."}, "notes": ["A learned potential took the relaxation's first steps, and DFT finished it. No distortion of lower symmetry was looked for, except any that an order of spins or orbitals brings, so the crystal may be unstable against one.", "The values with spin–orbit coupling rest on a further run, with no atom moved. All the others leave it out.", "The hull is built from a list of measured and predicted phases of these elements, in the same method. Most of those were relaxed by a learned potential and then loosely by DFT, which in a few left the potential's cell as it was.", "In our tests the cohesive energies of 22 transition metals missed by 0.4 eV per atom on average, and a compound carries its elements' errors in proportion.", "A label such as O1 counts that element's sites, in the structure's order.", "The formation energy is relative to bcc K, ω-Ti (lower in r²SCAN than its usual form), bcc Ta and O₂ molecules.", "Our list of phases has no other structure of this formula, so none was compared.", "The relaxed crystal is itself among the listed phases, one from the Materials Project.", "In a wide-gap oxide of Ti, V, Nb, Ta, Mo or W, the gap in r²SCAN is typically 0 to 15% below the measured edge of absorption, by our tests."], "values": {"formation_energy_eV_per_atom": -3.059, "energy_above_hull_meV_per_atom": 20, "cohesive_energy_eV_per_atom": 6.52, "band_gap_eV": 3.59, "gap_is_direct": false, "least_direct_gap_eV": 3.66, "density_g_per_cm3": 5.13, "volume_Å3_per_atom": 14.07, "magnetic_order": "none", "formation_energy_with_spin_orbit_eV_per_atom": -3.057, "band_gap_with_spin_orbit_eV": 3.59, "least_direct_gap_with_spin_orbit_eV": 3.65, "dimensions_of_bonding": 3, "is_polar": false, "nearest_neighbours_Å": {"Ti–O": 1.78, "Ta–O": 1.79, "K–O": 2.79}, "neighbours": {"K": "8 O at 2.79 to 3.12 Å [distorted KO₈ cube; 2 more O at 3.57 to 3.61 Å]", "Ti": "6 O at 1.78 to 2.25 Å [TiO₆ octahedron, uneven bonds, angles 78 to 102°]", "Ta": "6 O (5 at 1.79 to 2.00 and 1 at 2.34 Å) [TaO₆ octahedron, uneven bonds, angles 74 to 106°]", "O1 and O5": "1 Ti at 1.78 to 1.84 Å, 1 Ta at 1.99 to 2.00 Å (Ti–O–Ta 115 to 177°) and 2 K at 2.85 to 3.12 Å", "O2": "1 Ta at 1.79 Å and 4 K (2 at 2.79 and 2 at 3.05 Å)", "O3": "2 Ta at 1.97 Å (148° apart) and 1 Ti at 2.18 Å", "O4": "3 Ti (2 at 1.96 and 1 at 2.25 Å, the nearest two 149° apart) and 1 Ta at 2.34 Å"}, "shortest_distances_of_other_pairs_Å": {"Ti–Ta": 3.23, "Ti–Ti": 3.26, "K–Ti": 3.6, "K–Ta": 3.77, "K–K": 3.79, "Ta–Ta": 3.79}, "lowest_mixture_of_other_formulas": [{"formula": "K2Ti6O13", "space_group": "C2/m", "share_of_atoms": 0.438, "formation_energy_eV_per_atom": -3.199, "structure_is_from": "the Materials Project"}, {"formula": "K2Ta4O11", "space_group": "R-3c", "share_of_atoms": 0.354, "formation_energy_eV_per_atom": -3.022, "structure_is_from": "the Materials Project"}, {"formula": "KTaO3", "space_group": "Pm-3m", "share_of_atoms": 0.208, "formation_energy_eV_per_atom": -2.928, "structure_is_from": "the Materials Project"}], "energy_above_that_mixture_meV_per_atom": 20}, "structure": {"cell": {"a": 6.423, "b": 3.787, "c": 18.514}, "sites": [["K", "4c", 0.2148, 0.25, 0.1956], ["Ti", "4c", 0.181, 0.25, 0.5344], ["Ta", "4c", 0.2276, 0.25, 0.8906], ["O", "4c", 0.0352, 0.25, 0.6201], ["O", "4c", 0.157, 0.25, 0.7969], ["O", "4c", 0.262, 0.25, 0.4201], ["O", "4c", 0.3541, 0.25, 0.009], ["O", "4c", 0.4352, 0.25, 0.5722]], "relaxed_in": "r²SCAN", "before_relaxation": {"source": "a calculated one from the Materials Project", "space_group": "Pnma", "cell": {"a": 6.482, "b": 3.827, "c": 18.968}, "sites": [["K", "4c", 0.2231, 0.25, 0.1952], ["Ti", "4c", 0.1815, 0.25, 0.534], ["Ta", "4c", 0.2277, 0.25, 0.8922], ["O", "4c", 0.0364, 0.25, 0.6185], ["O", "4c", 0.1588, 0.25, 0.7994], ["O", "4c", 0.2618, 0.25, 0.4203], ["O", "4c", 0.3528, 0.25, 0.0091], ["O", "4c", 0.4361, 0.25, 0.5706]]}}, "notes_on_the_results": {"notes": ["Through its 6 O, Ti shares edges with 2 Ti and 3 Ta, and corners with 2 Ti (Ti–O–Ti 149°) and 1 Ta. Through its 6 O, Ta shares edges with 3 Ti, and corners with 1 Ti and 2 Ta (Ta–O–Ta 148°). That count leaves out K.", "No moments survive from a start with parallel spins.", "The band gap is indirect, from a point near k = (0.1, 0.36, 0.08) to Γ. The least direct gap lies at Γ. Here k is in the reciprocal axes of the conventional cell."]}, "run_times": {"relaxation_and_ground_state": ["The learned potential PET-MAD, first guess at the structure, which DFT may not use (32 atoms): 15 s on 4 vCPUs (AMD EPYC).", "r²SCAN single point, 3 runs (32 atoms): from 11 s (16 k-points) to 64 s (100 k-points) on 4 vCPUs, summing to 1.8 min.", "r²SCAN relaxation (32 atoms, 20 k-points, 6 steps): 29 s on 4 vCPUs (Intel Xeon 6975P-C).", "r²SCAN single point with band energies (32 atoms, 20 k-points, bands at 58 k-points): 3 s on one H100 GPU.", "r²SCAN single point with band energies (32 atoms, 20 k-points, bands at 19 k-points): 22 s on 4 vCPUs (AMD EPYC 9R14).", "r²SCAN+SOC single point with band energies (32 atoms, 16 k-points, bands at 15 k-points): 61 s on 4 vCPUs (AMD EPYC 9R45).", "Together these used 16 vCPU-minutes and 3 s of an H100."]}}